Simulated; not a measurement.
{"formula": "AlNb3(PO4)6", "space_group": "R3", "property": "relaxed structure and formation energy", "method": {"name": "r²SCAN", "program": "dft", "known_error": "On oxides and halides in our tests, it missed measured formation enthalpies by 0.07 eV per atom and volumes by 1% on average. Its competing phases and elements may have used any of our builds. Put on one zero, their energies agreed within 0.13 meV per atom in nine of ten, but about one magnetic run in fifty ended in another state."}, "notes": ["A learned potential took the relaxation's first steps, and DFT finished it. No distortion of lower symmetry was looked for, except any that an order of spins or orbitals brings, so the crystal may be unstable against one.", "The hull is built from a list of measured and predicted phases of these elements, in the same method. Most of those were relaxed by a learned potential and then loosely by DFT, which in a few left the potential's cell as it was.", "In our tests the cohesive energies of 22 transition metals missed by 0.4 eV per atom on average, and a compound carries its elements' errors in proportion.", "A label such as Nb1 counts that element's sites, in the structure's order.", "The formation energy is relative to fcc Al, bcc Nb, black P (measured enthalpies usually start from red P or else from white P, which lies higher) and O₂ molecules.", "Our list of phases has no other structure of this formula, so none was compared.", "The relaxed crystal is itself among the listed phases, one from the Materials Project.", "In a wide-gap oxide of Ti, V, Nb, Ta, Mo or W, the gap in r²SCAN is typically 0 to 15% below the measured edge of absorption, by our tests."], "structure": {"cell": {"a": 8.595, "c": 22.054}, "sites": [["Al", "3a", 0, 0, 0.0007], ["Nb", "3a", 0, 0, 0.2183], ["Nb", "3a", 0, 0, 0.4995], ["Nb", "3a", 0, 0, 0.7163], ["P", "9b", 0.0046, 0.728, 0.1048], ["P", "9b", 0.015, 0.2958, 0.6089], ["O", "9b", 0.0182, 0.1979, 0.2658], ["O", "9b", 0.0413, 0.8443, 0.0506], ["O", "9b", 0.0322, 0.2003, 0.5522], ["O", "9b", 0.036, 0.8299, 0.764], ["O", "9b", 0.1645, 0.697, 0.116], ["O", "9b", 0.1664, 0.4679, 0.3297], ["O", "9b", 0.164, 0.6919, 0.8302], ["O", "9b", 0.1802, 0.4722, 0.6181]], "relaxed_in": "r²SCAN", "before_relaxation": {"source": "a calculated one from the Materials Project", "space_group": "R3", "cell": {"a": 8.707, "c": 22.238}, "sites": [["Al", "3a", 0, 0, 0], ["Nb", "3a", 0, 0, 0.2179], ["Nb", "3a", 0, 0, 0.499], ["Nb", "3a", 0, 0, 0.7169], ["P", "9b", 0.0012, 0.7254, 0.1051], ["P", "9b", 0.0114, 0.2938, 0.6089], ["O", "9b", 0.0298, 0.2016, 0.2662], ["O", "9b", 0.0304, 0.8368, 0.0502], ["O", "9b", 0.0312, 0.1999, 0.5524], ["O", "9b", 0.0312, 0.8293, 0.7659], ["O", "9b", 0.1634, 0.6985, 0.1158], ["O", "9b", 0.1651, 0.4683, 0.3302], ["O", "9b", 0.1656, 0.6967, 0.8301], ["O", "9b", 0.1706, 0.4739, 0.6177]]}}, "values": {"formation_energy_eV_per_atom": -2.663, "energy_above_hull_meV_per_atom": 0, "cohesive_energy_eV_per_atom": 5.94, "band_gap_eV": 3.4, "gap_is_direct": false, "least_direct_gap_eV": 3.44, "density_g_per_cm3": 3.09, "volume_Å3_per_atom": 13.83, "magnetic_order": "none", "dimensions_of_bonding": 3, "is_polar": true, "nearest_neighbours_Å": {"P–O": 1.48, "Al–O": 1.87, "Nb–O": 1.94}, "neighbours": {"Al": "6 O (3 at 1.87 and 3 at 1.90 Å) [AlO₆ octahedron]", "Nb1, Nb2 and Nb3": "6 O at 1.94 to 1.98 Å [NbO₆ octahedron, angles 87 to 94°]", "P1 and P2": "4 O at 1.48 to 1.55 Å", "O1, O3, O4, O5, O6 and O7": "1 P at 1.53 to 1.55 Å and 1 Nb at 1.94 to 1.98 Å (P–O–Nb 153 to 158°)", "O2 and O8": "1 P at 1.48 to 1.49 Å and 1 Al at 1.87 to 1.90 Å (P–O–Al 151 to 153°)"}, "lowest_mixture_of_other_formulas": [{"formula": "NbO(PO4)", "space_group": "P2_1/c", "share_of_atoms": 0.618, "formation_energy_eV_per_atom": -2.694, "structure_is_from": "the Materials Project"}, {"formula": "AlP3O9", "space_group": "P2_1/c", "share_of_atoms": 0.382, "formation_energy_eV_per_atom": -2.554, "structure_is_from": "the Materials Project"}], "energy_above_that_mixture_meV_per_atom": -22}, "notes_on_the_results": {"notes": ["Through its 6 O, Al shares corners with 6 P. Through its 6 O, each Nb shares corners with 6 P. Through its 4 O, each P shares corners with 1 Al and 3 Nb.", "No moments survive from a start with parallel spins.", "The band gap is indirect, from Γ to the zone-boundary point k = (0, 0, 1.5). The least direct gap lies at the zone-boundary point k = (0, 0, 1.5). Here k is in the reciprocal axes of the conventional cell."]}, "run_times": {"relaxation_and_ground_state": ["The learned potential PET-MAD, first guess at the structure, which DFT may not use (34 atoms): 22 s on 4 vCPUs (AMD EPYC).", "r²SCAN single point, 2 runs (34 atoms): 11 s (3×3×3 k-mesh, spin-polarised) and 18 s (98 k-points) on 16 vCPUs (AMD EPYC).", "r²SCAN relaxation (34 atoms, 3×3×3 k-mesh, 6 steps): 10 s on 16 vCPUs (AMD EPYC).", "r²SCAN single point with band energies, 3 runs (34 atoms, 25 k-points): from 11 s (bands at 7 k-points) to 25 s (bands at 43 k-points) on 16 vCPUs (AMD EPYC), summing to 48 s.", "Together these used 25 vCPU-minutes."]}}